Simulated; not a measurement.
{"formula": "VW2Cr", "space_group": "P4/mmm", "property": "optical response and colour of a metal", "method": {"name": "r²SCAN", "program": "dft", "known_error": "In our tests on 21 metals, its reflectance near 633 nm missed the measured one by 4 percentage points in the median, but by 19 to 28 in copper, TiN and AuAl₂, and in an earlier test by 38 in VN."}, "notes": ["The spectrum is that of independent particles, without local fields or spin–orbit coupling. The free electrons' damping isn't calculated, but taken as 0.1 eV. The transitions between bands are smeared by 0.1 eV, and their lifetimes, which would smooth peaks and dips, are left out.", "A reflectance is a flat surface's at normal incidence, and the colour is that of its mirror reflection in daylight. They and ε are means over polarisations. The film is free-standing and has that mean ε, and the sunlight is AM1.5G. The sphere is far smaller than the wavelength, and a value for a range is a mean over photon energy.", "The lowest plasmon is taken as the first energy at which ε₁ rises through zero with an ε₂ under 2, or under 5 if that zero is sharp. The strongest peak of energy loss can lie far higher. Over 8 eV ε₁ often grazes zero, so the plasmon can be many eV wide, and another zero could have counted. Its energy hasn't been tested against measurement.", "The remaining notes are on the crystal's structure and ground state.", "r²SCAN puts the magnetic metals Cr, Fe and Co too low in energy beside many of their compounds, so one that has been made can seem unstable, most of all where that element is among its competing phases."], "structure": {"cell": {"a": 4.295, "c": 3.039}, "sites": [["V", "1a", 0, 0, 0], ["W", "2e", 0, 0.5, 0.5], ["Cr", "1c", 0.5, 0.5, 0]], "relaxed_in": "r²SCAN", "starting_structure": "a calculated one from the Alexandria database"}, "values": {"unscreened_plasma_energy_of_free_electrons_eV": 6.19, "polarisation_of_plasmon_and_onset": "none, as they are those of the mean ε", "lowest_plasmon_eV": 12.3, "interband_onset_eV": null, "reflectance_percent": {"450 nm": 58, "550 nm": 58, "633 nm": 57, "650 nm": 57}, "permittivity_at_633_nm": {"ε1": 4.4, "ε2": 28}, "interband_ε2": {"0.5 eV": 63, "0.75 eV": 46, "1 eV": 44, "1.25 eV": 39, "1.5 eV": 28, "2 eV": 28, "3 eV": 22, "5 eV": 22}, "colour_CIELAB": {"L*": 81, "a*": -1, "b*": 1, "C*": 1}, "sunlight_absorbed_by_an_opaque_piece_percent": 36, "daylight_through_a_10_nm_film_percent": 15, "width_of_hyperbolic_range_eV": 0.0, "absorption_of_a_small_sphere_in_water_um2_per_um3": {"400 to 700 nm": 9.8, "700 to 1350 nm": 4.2}, "mean_interband_ε2_from_800_to_2500_nm": 43}, "ground_state": {"method": "r²SCAN", "program": "dft", "energy_above_hull_meV_per_atom": 86, "magnetic_order": "none"}, "notes_on_the_results": {"notes": ["The free electrons' plasma energy is 6.19 eV (6.2 across c and 6.3 along c). The mean ε₁ first rises through zero at 1.71 eV, but with an ε₂ of 27 that is too damped to count as a plasmon. The lowest zero that is sharp, or has little loss, is the plasmon at 12.30 eV.", "Up to 8 eV, the mean ε₂ of the transitions between bands has a local peak of 22 at 4.9 eV. It is already over 1 at 0.3 eV, the lowest energy that is looked at, so no onset is given. A clear window, in which it stays under 1 just above the plasmon, is looked for only where the plasmon lies under 5 eV.", "The absorption of a small sphere of it in water has no strong, clear peak between 0.5 and 5 eV, but rises to 24 μm² per μm³ by 5 eV. The sphere's plasmon needs ε₁ near −3.5 and a small ε₂.", "From 2.39 eV to 2.81 eV, ε₁ is negative for one polarisation and positive for another, and that is the widest of several such stretches. But to count as hyperbolic it has to be larger in size than ε₂ in both, and no such range is 0.05 eV wide. Within that stretch it comes nearest at 2.60 eV, where ε is 1.7 + 26i across c and −3.0 + 27i along c."]}, "run_times": {"this_property": ["r²SCAN single point with independent-particle optics (4 atoms, 980 k-points, 490-point k-mesh for the optics, 67 bands, k·p interpolation between the k-points): 27 s on 4 vCPUs (AMD EPYC)."]}}